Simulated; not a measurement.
{"formula": "Co(SO4)2", "space_group": "P1", "property": "effective masses", "method": {"name": "r²SCAN+U without spin–orbit coupling or phonons, as the bare bands' conductivity masses, averaged over each edge's carriers at 300 K", "program": "The DFT code and BoltzTraP2 26.3.1"}, "notes": ["A carrier's mass is the harmonic mean over directions.", "The distance to the next band is the least at one k-point, among the states within 0.1 eV of the edge.", "A density-of-states mass is that of one band with both spins which would hold as many carriers.", "The moments are held in their order, which a real crystal may have lost at 300 K. Another order, even of nearly the same energy, can halve or double a heavy mass.", "Values are capped at 50 mₑ. A heavier mass is only rough, and the interpolation's noise can make it far too light.", "These masses can depend strongly on the U, and with the same U two codes differed by a quarter in one of our tests. Real carriers in such a crystal may hop as small polarons, which are left out.", "Coordinates of k are in the reciprocal axes of the conventional cell.", "The remaining notes are on the crystal's structure and ground state.", "In our tests on oxides, the gap in r²SCAN with a U missed measured ones by 0.5 eV on average, and was about as often too wide as too narrow.", "r²SCAN+U can choose the wrong magnetic order, or give one to a crystal that really has none.", "With a U, an order of the d orbitals can distort a crystal far more than it really does."], "caution": "Some of these results are doubtful; see the notes after them.", "structure": {"cell": {"a": 7.982, "b": 8.011, "c": 8.853, "alpha": 116.29, "beta": 91.6, "gamma": 117.8}, "sites": [["Co", "1a", 0, 0, 0], ["Co", "1a", 0.2103, 0.3986, 0.5931], ["Co", "1a", 0.6797, 0.3714, 0.0879], ["S", "1a", 0.0875, 0.4833, 0.2812], ["S", "1a", 0.3049, 0.1728, 0.786], ["S", "1a", 0.3869, 0.1786, 0.2839], ["S", "1a", 0.5907, 0.9001, 0.7949], ["S", "1a", 0.7979, 0.8998, 0.2808], ["S", "1a", 0.8982, 0.4886, 0.7999], ["O", "1a", 0.0874, 0.5407, 0.7602], ["O", "1a", 0.1119, 0.3033, 0.1462], ["O", "1a", 0.1522, 0.5187, 0.4553], ["O", "1a", 0.1865, 0.0009, 0.1571], ["O", "1a", 0.1883, 0.0408, 0.8604], ["O", "1a", 0.1909, 0.673, 0.2664], ["O", "1a", 0.2118, 0.2799, 0.754], ["O", "1a", 0.3226, 0.034, 0.6194], ["O", "1a", 0.3555, 0.3042, 0.4566], ["O", "1a", 0.4707, 0.6747, 0.761], ["O", "1a", 0.4907, 0.3423, 0.229], ["O", "1a", 0.5011, 0.0954, 0.3124], ["O", "1a", 0.5063, 0.3521, 0.9174], ["O", "1a", 0.5437, 0.9168, 0.6413], ["O", "1a", 0.5532, 0.0444, 0.9465], ["O", "1a", 0.5945, 0.8061, 0.3009], ["O", "1a", 0.7273, 0.2895, 0.6457], ["O", "1a", 0.7961, 0.9316, 0.1301], ["O", "1a", 0.803, 0.9739, 0.8313], ["O", "1a", 0.8208, 0.7133, 0.2462], ["O", "1a", 0.8673, 0.3917, 0.2412], ["O", "1a", 0.8721, 0.6741, 0.8494], ["O", "1a", 0.8854, 0.4295, 0.9372], ["O", "1a", 0.9455, 0.0999, 0.4414]], "relaxed_in": "r²SCAN+U (U = 2.3 eV on Co)", "starting_structure": "a calculated one from the Materials Project"}, "values": {"electron_mass_mₑ": 25, "electron_masses_by_direction_mₑ": {"at 10° from [111]": 15, "at 15° from [11−1]": 27, "at 9° from [1−1−1]": "over 50"}, "electron_density_of_states_mass_mₑ": 10, "effective_density_of_conduction_states_at_300_K_per_cm3": 8e+20, "conduction_bottom_at": "near k = (−0.41, 0.06, 0.23)", "distance_to_the_next_conduction_band_of_its_spin_eV": 0.17, "distance_to_the_conduction_bottom_of_the_other_spin_eV": 0.79, "hole_mass_mₑ": 18, "hole_masses_by_direction_mₑ": {"at 21° from [101]": 8.0, "at 23° from b": 32, "at 15° from [10−1]": "over 50"}, "hole_density_of_states_mass_mₑ": 9.3, "effective_density_of_valence_states_at_300_K_per_cm3": 7.1e+20, "valence_top_at": "zone-boundary point k = (0.5, −0.5, 0.5)", "distance_to_the_next_valence_band_of_its_spin_eV": 0.06, "distance_to_the_valence_top_of_the_other_spin_eV": 0.11}, "ground_state": {"method": "r²SCAN+U", "program": "dft", "energy_above_hull_meV_per_atom": 141, "magnetic_order": "ferrimagnetic", "kind_of_order_is_decided_in_this_method": false}, "notes_on_the_results": {"notes": ["Electrons, whose edge lies at a point near k = (−0.41, 0.06, 0.23): 14.6 mₑ at 10° from [111], 27.4 at 15° from [11−1] and 64 at 9° from [1−1−1], with a harmonic mean of 24.9. Their density-of-states mass, that of one band with both spins which would hold as many carriers as all their valleys do, is 10.1 mₑ. At the edge's own wavevector, the next band of its spin lies 0.28 eV higher. Among the states within 0.1 eV of the edge, that vertical distance falls to about 0.17 eV. The other spin's edge lies about 0.79 eV higher.", "Holes, whose edge lies at the zone-boundary point k = (0.5, −0.5, 0.5): 8.04 mₑ at 21° from [101], 32.4 at 23° from b and 90 at 15° from [10−1], with a harmonic mean of 18.0. Their density-of-states mass, that of one band with both spins which would hold as many carriers as all their valleys do, is 9.28 mₑ. At the edge's own wavevector, the next band of its spin lies 0.23 eV lower. Among the states within 0.1 eV of the edge, that vertical distance falls to about 0.06 eV. The other spin's edge lies about 0.11 eV lower.", "HSE06 puts the conduction bottom at zone-boundary point k = (0, 0.5, 0), so the electrons' masses may differ from these.", "HSE06 puts the valence top at zone-boundary point k = (0, 0.5, 0), so the holes' masses may differ from these.", "The gap of these bands, 0.31 eV, is well under HSE06's, 1.13, but HSE06 can overstate the gaps of such compounds, so either may be the nearer.", "The real crystal may be a metal, without these band edges.", "The remaining notes are on the crystal's structure and ground state.", "The crystal's relaxation began in space group R3 with 33 atoms in the primitive cell, and didn't keep that symmetry.", "The magnetic order is undecided, since the lowest states are too close to rank with confidence."], "on_the_method": {"known_error": "We have no test on magnets or on bands as narrow as its electrons' and holes', whose masses depend strongly on the functional and the U, and whose real carriers often hop as small polarons."}}, "run_times": {"this_property": ["r²SCAN+U single point with band energies, 5 runs (33 atoms, 120 k-points, spin-polarised): from 88 s (bands at 76 k-points) to 6.2 min (bands at 320 k-points) on 16 vCPUs, summing to 20 min.", "BoltzTraP2, band interpolation and Boltzmann transport (33 atoms, 15 bands, 324 irreducible k-points): 7 s on 4 vCPUs (AMD EPYC).", "Together these used 5.3 vCPU-hours."]}}